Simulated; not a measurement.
{"formula": "CaTiAs2", "space_group": "R3m", "property": "band gap", "method": {"name": "HSE06, without phonons or spin–orbit coupling", "program": "dft", "known_error": "In our tests HSE06 closed several narrow gaps, of up to 0.3 eV, and an optical one of 0.75 eV. A zero can also be false where the real crystal has a lower symmetry."}, "structure": {"cell": {"a": 3.804, "c": 20.535}, "sites": [["Ca", "3a", 0, 0, 0], ["Ti", "3a", 0, 0, 0.171], ["As", "3a", 0, 0, 0.5722], ["As", "3a", 0, 0, 0.7657]], "relaxed_in": "r²SCAN", "starting_structure": "a calculated one from the Alexandria database"}, "values": {"band_gap_eV": 0.0}, "ground_state": {"method": "r²SCAN", "program": "dft", "energy_above_hull_meV_per_atom": 65, "band_gap_eV": 0.0, "magnetic_order": "none"}, "notes_on_the_results": {"notes": ["The valence and conduction bands overlap, by at least 0.67 eV.", "The remaining notes are on the crystal's structure and ground state.", "The crystal lies 65 meV per atom above another structure of this formula, one from Alexandria in space group R-3m."]}, "run_times": {"this_property": ["HSE06 single point with band energies (4 atoms, 196 k-points, bands at 3 k-points): 11 s on 16 vCPUs (AMD EPYC)."]}}